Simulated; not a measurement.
{"formula": "LaMnNi3Al", "space_group": "P-6m2", "property": "magnetic moments under pressure", "method": {"name": "r²SCAN, from cells of slightly less and more volume with the shape and atoms relaxed, at 0 K", "program": "dft", "known_error": "In our tests of r²SCAN on three strongly magnetic metals, the net moment's fall with pressure was within 12% of the measured one in two of them, but three times too small in YFe₂, and in 29 crystals whose d ln m/d ln V was 1 or more, another meta-GGA found no magnetic order in half, and typically differed by a factor of two in the rest."}, "notes": ["The remaining notes are on the crystal's structure and ground state.", "r²SCAN can give a metal moments that are too large, or that the real one lacks, and can choose the wrong order."], "caution": "Some of these results are doubtful; see the notes after them.", "structure": {"cell": {"a": 5.295, "c": 3.86}, "sites": [["La", "1a", 0, 0, 0], ["Mn", "1c", "1/3", "2/3", 0], ["Ni", "3k", 0.5009, 0.4991, 0.5], ["Al", "1e", "2/3", "1/3", 0]], "relaxed_in": "r²SCAN", "starting_structure": "a calculated one from the Materials Project"}, "values": {"log_moment_slope_with_log_volume": 0.95, "hydrostatic_bulk_modulus_GPa": 108}, "ground_state": {"method": "r²SCAN", "program": "dft", "energy_above_hull_meV_per_atom": 58, "magnetic_order": "ferromagnetic"}, "notes_on_the_results": {"notes": ["With 2% less and more volume (steps of 0.02 in ln V), and the shape and atoms relaxed, in the same magnetic order, the pressure changes by +2.23 and −2.10 GPa, which is a bulk modulus of 108 GPa. Each 1% of volume changes a by 0.41% and c by 0.18%.", "The integral of the spin density's size, which is 0.92 μB per atom, changes by −1.92% when squeezed and by +1.87% when stretched, so d ln m/d ln V is 0.95. The net moment changes by −0.092 and +0.077 μB per formula unit.", "Its elastic constants didn't settle whether the structure is mechanically stable, and these results are for it with its symmetry kept."]}, "run_times": {"this_property": ["r²SCAN relaxation in a fixed cell, 7 runs (6 atoms, 1,300 k-points, spin-polarised): from 13 s (1 step) to 19 s (3 steps) on 16 vCPUs (AMD EPYC), summing to 1.9 min."]}}